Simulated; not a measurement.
{"property": "capture of carriers at a defect's level", "host": "monoclinic ZrO₂", "formula": "ZrO2", "space_group": "P2_1/c", "defect": "S on a site of O", "symbol": "S_O", "level": "(+2/+1)", "lies_on": "site 2 of O's 2 kinds (3 Zr at a mean 2.09 Å in the crystal)", "series": ["Capture at the levels of S_O in monoclinic ZrO₂", "Capture at the (+2/+1) level of S_O in monoclinic ZrO₂, alone and with a neighbouring defect", "Capture at the (+2/+1) level of defects on a site of O in monoclinic ZrO₂", "Capture at the (+2/+1) level of S on an anion's site, in several hosts"], "method": "Every value is calculated by DFT, and not measured, in our plane-wave PAW DFT code. Each is under its method's name: the screened hybrid HSE06; DD-r²SCAN, which is r²SCAN with a share of 1/ε∞ = 0.206 of unscreened exact exchange; the middle-range hybrid HISS; or plain r²SCAN, whose gap is too narrow. The cell has 144 sites, on r²SCAN's lattice, with one mean-value k-point and smooth cutoffs centred on 510 eV (HSE06 and HISS) and 540 eV (DD-r²SCAN and r²SCAN). Each charge's start came from a search of many sites, shapes and spins in r²SCAN and HSE06. HSE06 relaxed those starts. To find two states that a downhill path joins, one charge's structure is then given the other charge and relaxed. Each method relaxed both states at those spins, and followed each along the line through the minima, with closed shells kept unpolarised. Lower electronic states were searched for at both minima's structures, and not at the other points. The points take a looser SCF tolerance than the default, which moved a test's energy by under 0.2 meV. Where the carrier leaves its orbital on the defect, the difference of the two curves is extended as a straight line. Levels have Kumagai and Oba's correction (Phys. Rev. B 89, 195205), and count from that method's own band edges. The ions beyond the cell are added, as a second vibration that a point charge displaces, to the relaxation energies, Huang–Rhys factors, light, barriers and cross-sections. Cross-sections follow Alkauskas, Yan and Van de Walle (Phys. Rev. B 90, 075202), on each method's anharmonic curves. All take HSE06's electron–phonon coupling with the bands within 26 meV of the edge, uncorrected for the cell's charge, and a point charge's Sommerfeld factor at HSE06's harmonic mean mass. That analysis is by our own code. There is no spin–orbit coupling, dispersion term, vibrational entropy or narrowing of the gap by vibrations.", "lab_check": {"result": "This kind missed most of the marks that were set before it was compared with measurements. Only its levels passed. The figures are HSE06's, mostly for Si, Ge and GaN, and no gate oxide or silicon nitride was checked.", "levels": "Passed in HSE06 and DD-r²SCAN, and missed in the other two. 55 of 57 were found, and missed by 0.13 eV on average (10% of the gap), and by up to 0.67. DD-r²SCAN's missed by 0.13, HISS's by 0.18 and r²SCAN's by 0.28. Differences within a host missed by 0.14 eV, which is 90% of their mean size, though those over 0.2 eV had the right sign in 93% of pairs. The only three in oxides (Ga₂O₃ and ZnO) were all about 0.4 eV too shallow (34 to 71% of their depth). HSE06's gaps of GaN and AlN are 8% too narrow, and the other hybrids' 5 to 16% too wide. Oxides' gaps may be further off.", "relaxation_energies": "Missed. 20 were too large by 0.17 eV on average (53% of the measured mean), as an offset and not a factor, and the other hybrids' were larger still. In GaN about 0.07 eV of that comes from how the measured ones are defined. Changes within a host were good to 28%, and those over 0.1 eV had the right sign in 96% of pairs. Ten phonon energies were 37% too low, largely as they leave out the ions beyond the cell.", "light": "Missed. All 16 energies were too low, by 0.45 eV on average (17%; DD-r²SCAN's missed by 12% and HISS's by 11%) and by up to 1.3 in ZnO, though changes over 0.2 eV within a host all had the right sign. Ten widths in GaN were within 11% on average, but their order was unreliable.", "cross_sections": "Missed badly. 30 of 44 got a value. The 16 that release under three times their relaxation energy were off by a median factor of 10, and by up to 10⁵. The other 14 were off by a median factor of about 6,000, and by up to 10¹⁰ or more, nearly all too low, as were all 7 at attractive centres.", "barriers": "Missed. The cross-sections' own had a value for only 11, which missed by 0.02 eV on average, or as much as their size. Of the 16 classical barriers on the curves, 8 were under 0.1 eV, and the rest were 0.12 to 2.3 eV. So a high barrier or a small cross-section here doesn't show that the real capture is slow."}, "known_error": "A random sample, of 69 levels of 25 defects, was repeated in HSE06 in a cell about twice as large, at one k-point. In gaps over 2 eV the levels moved by 0.3% of the gap on average, the relaxation energies by 1.5% of their mean and the barriers by 5% of theirs. In narrower gaps those were 1.3%, 7% and 27%, the last mostly in a few cases. Cross-sections typically moved under twofold, but at worst by over 10⁵ (in Ge). By the later, fuller set of those repeats, about one in nine distances between the minima, and one in seven Huang–Rhys factors, moved by 10% or more. Searching 26 crossings in all coordinates changed their barriers by about 20% of their mean, and lowered 5 by over 0.1 eV. In a small cell, VASP's HSE06 repeated 172 sums of the two relaxation energies to 0.3% of their mean in the wider gaps, and to 0.5% in the narrower. In one more it ended in another electronic state, and was 55% higher. A barrier that rests on an extended curve is rough. Searching 47 defects again, with three times the random moves, found a state that was over 0.1 eV lower at 5 of their 154 stable charges (3%), all in oxides.", "definitions": "Q is the mass-weighted distance along the straight line from the higher charge's minimum (x = 0) to the lower's (x = 1). A charge's relaxation energy is its energy at the other's structure above its own minimum. Its phonon energy is from the cell's curvature along Q about that minimum, and its Huang–Rhys factor counts the phonons in its relaxation. A barrier on the curves is the least classical energy at which the two states meet, with the carrier at its band's edge. Tunnelling or a crossing off the line can make a real activation energy far lower, and a repulsive centre's field adds to it. Marcus's is (released − λ)²/4λ, for the mean relaxation energy λ, where the two are within twofold. A capture is inverted if it releases more than the final charge's relaxation energy. Light's energies are vertical ones, between the level and that band's edge. They're given where they lie in the gap and both charges keep the carrier on the defect, and don't show that it glows. A width is at half height, for a Gaussian. It takes one vibration along the line for all those in the cell, and so is narrower than they would give wherever soft and stiff ones both take part. A cross-section is for direct capture by many phonons alone, into one final structure, and is the coefficient over √(3kT/m), with the density-of-states mass. It leaves out capture through excited or hydrogen-like states, other vibrations, Auger capture and light, so a real one can be far larger. The carrier is taken to be in its band, though many oxides trap holes by themselves. A host's atom between the sites, with an empty site beside it, has sometimes just swung aside by about 1 Å, with its bonds whole. A small v is a vacancy.", "notes_with_values_in_HSE06_unless_they_name_another_method": ["In this host HSE06 traps a hole with no defect, about 0.18 eV from its band's edge. So a defect binds one only by as much as its level is deeper than that.", "Some of these results are doubtful; see the notes after them."], "band_gap_eV": {"HSE06": 5.29, "DD-r²SCAN": 6.01, "HISS": 6.14, "r²SCAN": 4.15}, "level_above_valence_band_eV": {"HSE06": 2.74, "DD-r²SCAN": 2.99, "HISS": 3.33, "r²SCAN": 1.78}, "distance_between_the_minima_u½Å": {"HSE06": 3.76, "DD-r²SCAN": 3.78, "HISS": 3.71, "r²SCAN": 4.06}, "longest_move_of_an_atom_Å": {"HSE06": 0.41, "DD-r²SCAN": 0.4, "HISS": 0.4, "r²SCAN": 0.43}, "part_of_each_relaxation_energy_from_ions_beyond_the_cell_eV": 0.27, "states": [{"charge": 2, "net_spin_μB": 0, "structure_in_HSE06": "One S lies between the sites, with 1 O at 1.68 Å and 3 Zr at 2.51 to 2.60 Å. A 3-fold site of O is empty, 1.38 Å from the S.", "relaxation_energy_eV": {"HSE06": 2.41, "DD-r²SCAN": 2.49, "HISS": 2.76, "r²SCAN": 2.03}, "phonon_energy_meV": {"HSE06": 56, "DD-r²SCAN": 58, "HISS": 61, "r²SCAN": 53}, "Huang_Rhys_factor": {"HSE06": 41.0, "DD-r²SCAN": 42.0, "HISS": 44.0, "r²SCAN": 36.0}}, {"charge": 1, "net_spin_μB": 1, "structure_in_HSE06": "One S lies between the sites, with 7 O at 2.34 to 2.96 Å and 4 Zr at 2.45 to 2.94 Å. A 3-fold site of O is empty, 1.04 Å from the S.", "relaxation_energy_eV": {"HSE06": 1.99, "DD-r²SCAN": 2.12, "HISS": 2.16, "r²SCAN": 2.0}, "phonon_energy_meV": {"HSE06": 29, "DD-r²SCAN": 29, "HISS": 30, "r²SCAN": 26}, "Huang_Rhys_factor": {"HSE06": 62.0, "DD-r²SCAN": 66.0, "HISS": 65.0, "r²SCAN": 69.0}}], "electron_capture": {"reaction": "S_O(+2) + e⁻ → S_O(+1)", "centre": "attractive", "energy_released_eV": {"HSE06": 2.55, "DD-r²SCAN": 3.02, "HISS": 2.8, "r²SCAN": 2.38}, "barrier_rests_on_an_extended_curve_in": "DD-r²SCAN and r²SCAN", "barrier_on_the_curves_eV": {"DD-r²SCAN": "0.1 to 0.4, by where the extension begins", "r²SCAN": 0.01}, "Marcus's_barrier_eV": {"HSE06": 0.01, "DD-r²SCAN": 0.06, "HISS": 0.01, "r²SCAN": 0.02}, "emitted_light_eV": {"HSE06": 0.55, "DD-r²SCAN": 0.9, "HISS": 0.64, "r²SCAN": 0.38}, "absorbed_light_that_frees_the_carrier_eV": {"HSE06": 4.96, "DD-r²SCAN": 5.51, "HISS": 5.56}, "doubts_on_the_cross_section": "An attractive centre often captures much faster through its hydrogen-like states.", "direct_multiphonon_cross_section_at_300_K_cm²": {"HSE06": 1.2e-15, "HISS": 5.3e-16, "r²SCAN": 1.2e-14}, "its_range_among_the_hybrids_in_decades": 0.4, "in_HSE06": {"coupling_eV_per_u½Å": 0.004, "coupling_taken_at": "S_O(+1)", "Sommerfeld_factor_at_300_K": 19.0, "coefficient_at_300_K_cm³_per_s": 7.8e-09, "cross_section_cm²": {"150 K": 2e-15, "450 K": 1e-15}, "its_activation_energy_near_300_K_eV": -0.01}}, "hole_capture": {"reaction": "S_O(+1) + h⁺ → S_O(+2)", "centre": "repulsive", "energy_released_eV": {"HSE06": 2.74, "DD-r²SCAN": 2.99, "HISS": 3.33, "r²SCAN": 1.78}, "barrier_on_the_curves_eV": {"HSE06": 0.02, "DD-r²SCAN": 0.05, "HISS": 0.05, "r²SCAN": 0.02}, "Marcus's_barrier_eV": {"HSE06": 0.03, "DD-r²SCAN": 0.05, "HISS": 0.08, "r²SCAN": 0.01}, "emitted_light_eV": {"HSE06": 0.33, "DD-r²SCAN": 0.5, "HISS": 0.57}, "absorbed_light_that_frees_the_carrier_eV": {"HSE06": 4.74, "DD-r²SCAN": 5.11, "HISS": 5.49, "r²SCAN": 3.77}, "doubts_on_the_cross_section": "With the coupling at S_O(+1) instead, HSE06 gives 3.2e-19 cm².", "direct_multiphonon_cross_section_at_300_K_cm²": {"HSE06": 7.9e-18, "DD-r²SCAN": 3.7e-18, "HISS": 3.1e-18, "r²SCAN": 9.4e-18}, "its_range_among_the_hybrids_in_decades": 0.4, "in_HSE06": {"coupling_eV_per_u½Å": 0.0088, "coupling_taken_at": "S_O(+2)", "Sommerfeld_factor_at_300_K": 0.0033, "coefficient_at_300_K_cm³_per_s": 5.1e-11, "cross_section_cm²": {"150 K": 1.2e-18, "450 K": 1.8e-17}, "its_activation_energy_near_300_K_eV": 0.06}}, "agreement_between_methods": {"the_level_lies": {"in the gap's upper half": "HSE06 and HISS", "in the gap's lower half": "DD-r²SCAN and r²SCAN"}, "the_lower_barrier_on_the_curves_is": {"the hole's": "HSE06 and HISS", "neither, within 0.05 eV or both too high": "r²SCAN"}, "the_electron's_capture_is": {"inverted": "HSE06, DD-r²SCAN, HISS and r²SCAN"}, "the_hole's_capture_is": {"inverted": "HSE06, DD-r²SCAN and HISS", "not inverted": "r²SCAN"}, "range_of_λ_among_the_hybrids_as_percent_of_its_mean": 11}, "atoms_in_HSE06": {"orbital_that_takes_the_carrier": "By Löwdin's projections at x = 0.5 and one k-point, which can make like atoms differ, it has 44% on S1 (mostly p) and 26% on O1 (mostly p), and 1% on the half of the atoms that is furthest from the defect.", "bonds_and_near_distances_that_change_most_Å_from_+2_to_+1": ["O1–S1 1.679 → 2.337", "Zr1–S1 3.393 → 2.938", "Zr5–S1 3.325 → 3.523", "Zr4–S1 2.595 → 2.770", "Zr6–S1 3.443 → 3.269", "Zr4–O1 2.263 → 2.110"], "columns": "atom | place at x = 0, in Å from the defect's middle | move to x = 1, in Å | moments at x = 0 and 1, in μB | Bader charges likewise", "nearest_atoms": ["S1 | 0.10 0.19 -0.66 | 0.07 0.04 0.40 | 0.00 0.48 | -0.06 -0.75", "O1 | 0.22 -0.98 -1.85 | 0.19 -0.23 -0.22 | 0.00 0.27 | -1.25 -1.21", "Zr1 | 0.70 0.53 2.67 | -0.02 -0.01 -0.04 | 0.00 0.04 | 2.71 2.69", "Zr2 | 1.25 -1.96 -0.06 | 0.01 0.00 -0.06 | 0.00 0.03 | 2.63 2.64", "Zr3 | -2.11 0.97 0.34 | 0.01 0.03 0.00 | 0.00 0.02 | 2.65 2.64", "O2 | 2.04 -0.72 1.57 | 0.07 -0.01 0.01 | 0.00 0.01 | -1.40 -1.39", "O3 | -1.06 1.46 2.14 | -0.03 0.05 0.06 | 0.00 0.02 | -1.35 -1.35", "O4 | -0.76 2.54 -0.28 | -0.07 0.09 0.01 | 0.00 0.02 | -1.32 -1.32", "Zr4 | 1.60 0.57 -2.74 | -0.09 -0.09 0.08 | 0.00 0.00 | 2.69 2.72", "O5 | -0.51 -1.03 3.21 | -0.01 0.00 0.00 | 0.00 0.00 | -1.35 -1.35", "O6 | 2.70 -0.65 -1.09 | 0.06 -0.01 0.02 | 0.00 0.00 | -1.38 -1.38", "O7 | -0.17 1.63 -3.02 | -0.05 -0.06 0.06 | 0.00 0.00 | -1.33 -1.34", "O8 | -0.63 -2.76 -0.30 | 0.02 -0.02 -0.01 | 0.00 0.00 | -1.35 -1.35", "Zr5 | -1.52 -2.22 -2.26 | 0.10 0.05 0.00 | 0.00 0.01 | 2.72 2.73", "Zr6 | 3.32 0.90 0.33 | -0.01 -0.01 0.01 | 0.00 0.00 | 2.74 2.73"]}, "curves_in_HSE06": {"columns": "x | Q in u½Å | the cell's energy in eV above its own minimum, of S_O(+2) | of S_O(+1). Brackets mark a point that the curve leaves out, as one charge's electrons are changing their state there or before it, and a dash one that wasn't obtained.", "points": ["-0.54 | -2.02 | 2.662 | –", "-0.42 | -1.59 | 1.449 | –", "-0.30 | -1.13 | 0.633 | (2.846)", "-0.20 | -0.74 | 0.244 | 2.359", "0.00 | 0.00 | 0.000 | 1.721", "0.25 | 0.94 | 0.252 | 1.009", "0.50 | 1.88 | 0.809 | 0.433", "0.75 | 2.82 | 1.476 | 0.100", "1.00 | 3.76 | 2.144 | 0.000", "1.29 | 4.85 | 2.854 | 0.109", "1.70 | 6.38 | (3.726) | 0.557", "2.13 | 8.01 | (4.755) | 1.497", "2.44 | 9.19 | – | 2.693"]}, "host_crystal": {"primitive_cell_Å": ["5.1534 0.0000 -0.0098", "0.0000 5.2249 0.0000", "-0.8617 0.0000 5.2606"], "supercell_matrix": [[-1, -2, -1], [1, -2, 1], [-2, 1, 1]], "nearest_image_Å": 12.5, "means_over_directions_in_r²SCAN": {"optical_permittivity": 4.86, "static_permittivity": 20.1, "mean_longitudinal_optical_phonon_meV": 87}, "masses_of_one_band_and_valley_in_HSE06": {"electron": {"density_of_states": 3.1, "harmonic_mean": 1.4}, "hole": {"density_of_states": 3.3, "harmonic_mean": 2.6}}}, "notes_on_the_results": {"notes_with_values_in_HSE06_unless_they_name_another_method": ["In S_O(+2), S has left its site.", "At the other charge's structure S_O(+2) has a lower electronic state than the one whose values are given: by 0.07 eV in DD-r²SCAN (net spin 0 μB) and 0.06 eV in HISS (net spin 0 μB).", "In S_O(+1), S has left its site.", "S_O(+1) is never the lowest charge (a negative U), by at least 0.56 eV: +2 and 0 are equal at 2.17 eV from the valence band's edge.", "In HSE06 and HISS the carrier moves to other atoms on the way to the conduction band, and the curves follow it. Its first orbital might give a lower barrier.", "In DD-r²SCAN the range of the electron's barrier includes an extension from a point at which two orbitals seem to mix, which tends to be too high.", "In DD-r²SCAN and r²SCAN the carrier changes its orbital on the defect between the minima. The curves keep to one orbital, so barriers beyond that change are less sure."]}, "run_times": ["HSE06 relaxation and search for lower electronic states in our DFT code, 2 runs (144 atoms): 25 to 28 s each on one H200.", "HSE06 relaxation and search for lower electronic states in our DFT code (144 atoms): 23 s on one H100.", "HSE06 in our DFT code: both charges' relaxations, the points of both curves, and the searches for lower electronic states (144 atoms): 171 s on one H200.", "HSE06 relaxation of the perfect supercell, and band edges in the primitive cell, in our DFT code (144 atoms): 16 s on one H200.", "HSE06 electron–phonon couplings with the band edges in our DFT code (144 atoms): 117 s on one H200.", "DD-r²SCAN in our DFT code: both charges' relaxations, the points of both curves, and the searches for lower electronic states (144 atoms): 206 s on one H200.", "DD-r²SCAN relaxation of the perfect supercell, and band edges in the primitive cell, in our DFT code (144 atoms): 24 s on one H200.", "HISS in our DFT code: both charges' relaxations, the points of both curves, and the searches for lower electronic states (144 atoms): 223 s on one H200.", "HISS relaxation of the perfect supercell, and band edges in the primitive cell, in our DFT code (144 atoms): 33 s on one H200.", "r²SCAN in our DFT code: both charges' relaxations, the points of both curves, and the searches for lower electronic states (144 atoms): 521 s on 32 vCPUs (AMD EPYC).", "r²SCAN relaxation of the perfect supercell, and band edges in the primitive cell, in our DFT code (144 atoms): 12 s on 32 vCPUs (AMD EPYC)."]}